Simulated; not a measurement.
{"formula": "YFeB14", "space_group": "Imma", "property": "magnetic moments under pressure", "method": {"name": "r²SCAN, from cells of slightly less and more volume with the shape and atoms relaxed, at 0 K", "program": "dft", "known_error": "In our tests of r²SCAN on three strongly magnetic metals, the net moment's fall with pressure was within 12% of the measured one in two of them, but three times too small in YFe₂, and in 29 crystals whose d ln m/d ln V was 1 or more, another meta-GGA found no magnetic order in half, and typically differed by a factor of two in the rest."}, "notes": ["The remaining notes are on the crystal's structure and ground state.", "r²SCAN puts the magnetic metals Cr, Fe and Co too low in energy beside many of their compounds, so one that has been made can seem unstable, most of all where that element is among its competing phases.", "r²SCAN can give a metal moments that are too large, or that the real one lacks, and can choose the wrong order."], "structure": {"cell": {"a": 5.849, "b": 10.561, "c": 8.258}, "sites": [["Y", "4e", 0, 0.25, 0.6343], ["Fe", "4c", 0.25, 0.25, 0.25], ["B", "8h", 0, 0.0879, 0.1686], ["B", "8h", 0, 0.1374, 0.3708], ["B", "8h", 0, 0.1668, 0.9651], ["B", "16j", 0.1605, 0.0602, 0.8387], ["B", "16j", 0.2482, 0.0793, 0.0468]], "relaxed_in": "r²SCAN", "starting_structure": "a calculated one from the Alexandria database"}, "values": {"log_moment_slope_with_log_volume": 0.25, "hydrostatic_bulk_modulus_GPa": 213}, "ground_state": {"method": "r²SCAN", "program": "dft", "energy_above_hull_meV_per_atom": 68, "magnetic_order": "antiferromagnetic"}, "notes_on_the_results": {"notes": ["With 2% less and more volume (steps of 0.02 in ln V), and the shape and atoms relaxed, in the same magnetic order, the pressure changes by +4.43 and −4.10 GPa, which is a bulk modulus of 213 GPa. Each 1% of volume changes a by 0.31%, b by 0.40% and c by 0.30%.", "The integral of the spin density's size, which is 0.22 μB per atom, changes by −0.52% when squeezed and by +0.48% when stretched, so d ln m/d ln V is 0.25."]}, "run_times": {"this_property": ["r²SCAN relaxation in a fixed cell, 6 runs (64 atoms, 200 k-points, spin-polarised): from 77 s (2 steps) to 2.8 min (5 steps) on 16 vCPUs (Intel Xeon), summing to 12 min."]}}